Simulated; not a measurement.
{"series": "Rh adatoms on faces of Ir", "what_changes": "the face", "about": "These values are gathered from the members' own records, and the series may have further members that aren't given here. A pair of members is compared in the methods that have both. The methods disagree on it if two put it in opposite orders, each by more than any stated margin, and it's otherwise too close to tell if one is within that margin. Signs are counted likewise. A percentage is null where the mean size is within the margin. Agreement between methods doesn't show that they're right.", "quantities": [{"quantity": "barrier for hopping, in the easiest direction, in eV", "methods_and_checks": ["Plane-wave PAW in the DFT code. Sites and paths were searched on a learned potential that was corrected to each member's first method, and were converged in every semilocal one, while any hybrid's values are single points. A barrier for hopping is the highest saddle on the lowest route that was found from the adatom's lowest site to a copy of it, less that site's energy. On flat faces, mostly of metals, r²SCAN+rVV10's barriers have a median error of 26% against 87 measurements, which misses our mark of 20%."], "members": [{"member": "Ir(100)", "r²SCAN+rVV10": 1.06, "PBEsol": 1.091, "RPBE": 0.95}, {"member": "Ir(110)", "note": "Its own record lists a doubt.", "PBEsol": 0.809, "r²SCAN+rVV10": 0.771, "RPBE": 0.689}, {"member": "Ir(111)", "r²SCAN+rVV10": 0.222, "PBEsol": 0.243, "RPBE": 0.22}], "agreement": {"margin": 0.02, "all methods": {"on_each_member's_sign": {"agree": 3, "disagree": 0}, "on_each_pair's_order": {"agree": 3, "disagree": 0}}, "PBEsol against r²SCAN+rVV10": {"on_each_member's_sign": {"agree": 3, "disagree": 0}, "on_each_pair's_order": {"agree": 3, "disagree": 0}, "mean_difference": 0.03, "mean_absolute_difference_as_percent_of_the_mean_size": 4.4, "mean_absolute_difference_in_changes_between_members_as_percent_of_their_mean_size": 2.0}, "RPBE against r²SCAN+rVV10": {"on_each_member's_sign": {"agree": 3, "disagree": 0}, "on_each_pair's_order": {"agree": 3, "disagree": 0}, "mean_difference": -0.0647, "mean_absolute_difference_as_percent_of_the_mean_size": 9.4, "mean_absolute_difference_in_changes_between_members_as_percent_of_their_mean_size": 12.9}}}, {"quantity": "barrier for exchange with a surface atom, in eV", "methods_and_checks": ["Plane-wave PAW in the DFT code. Sites and paths were searched on a learned potential that was corrected to each member's first method, and were converged in every semilocal one, while any hybrid's values are single points. In an exchange the adatom takes a surface atom's place, and that atom becomes the adatom. On flat faces, mostly of metals, r²SCAN+rVV10's barriers have a median error of 26% against 87 measurements, which misses our mark of 20%."], "members": [{"member": "Ir(100)", "r²SCAN+rVV10": 1.073, "PBEsol": 1.186, "RPBE": 0.984}, {"member": "Ir(110)", "note": "Its own record lists a doubt.", "PBEsol": 1.31, "r²SCAN+rVV10": 1.248, "RPBE": 1.164}], "agreement": {"margin": 0.02, "all methods": {"on_each_member's_sign": {"agree": 2, "disagree": 0}, "on_each_pair's_order": {"agree": 1, "disagree": 0}}, "PBEsol against r²SCAN+rVV10": {"on_each_member's_sign": {"agree": 2, "disagree": 0}, "on_each_pair's_order": {"agree": 1, "disagree": 0}, "mean_difference": 0.0875, "mean_absolute_difference_as_percent_of_the_mean_size": 7.5, "mean_absolute_difference_in_changes_between_members_as_percent_of_their_mean_size": 29.1}, "RPBE against r²SCAN+rVV10": {"on_each_member's_sign": {"agree": 2, "disagree": 0}, "on_each_pair's_order": {"agree": 1, "disagree": 0}, "mean_difference": -0.0865, "mean_absolute_difference_as_percent_of_the_mean_size": 7.5, "mean_absolute_difference_in_changes_between_members_as_percent_of_their_mean_size": 2.9}}}, {"quantity": "adsorption energy, in eV", "methods_and_checks": ["Plane-wave PAW in the DFT code. Sites and paths were searched on a learned potential that was corrected to each member's first method, and were converged in every semilocal one, while any hybrid's values are single points. An adsorption energy is from the clean slab and the free atom, and is negative where the atom binds. Against 26 measured adsorption energies of metal atoms, nearly all on metals, r²SCAN+rVV10's median error is 26% (0.53 eV; always guessing the measured median gives 15%), and it binds too strongly in 21. That misses our mark of 10%."], "members": [{"member": "Ir(100)", "r²SCAN+rVV10": -5.592, "PBEsol": -6.345, "RPBE": -4.918}, {"member": "Ir(110)", "note": "Its own record lists a doubt.", "PBEsol": -6.542, "r²SCAN+rVV10": -5.698, "RPBE": -5.002}, {"member": "Ir(111)", "r²SCAN+rVV10": -4.492, "PBEsol": -5.274, "RPBE": -3.975}], "agreement": {"margin": 0.02, "all methods": {"on_each_member's_sign": {"agree": 3, "disagree": 0}, "on_each_pair's_order": {"agree": 3, "disagree": 0}}, "PBEsol against r²SCAN+rVV10": {"on_each_member's_sign": {"agree": 3, "disagree": 0}, "on_each_pair's_order": {"agree": 3, "disagree": 0}, "mean_difference": -0.793, "mean_absolute_difference_as_percent_of_the_mean_size": 15.1, "mean_absolute_difference_in_changes_between_members_as_percent_of_their_mean_size": 7.5}, "RPBE against r²SCAN+rVV10": {"on_each_member's_sign": {"agree": 3, "disagree": 0}, "on_each_pair's_order": {"agree": 3, "disagree": 0}, "mean_difference": 0.629, "mean_absolute_difference_as_percent_of_the_mean_size": 12.0, "mean_absolute_difference_in_changes_between_members_as_percent_of_their_mean_size": 14.8}}}]}